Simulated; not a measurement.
{"material": "amorphous Zr₅₄Ca₄₆", "nominal_atomic_percent": {"Ca": 46.0, "Zr": 54.0}, "how_its_cells_were_made": "The learned potential PET-MAD-S 1.6 cooled 6 melts of about 100 atoms (starting temperature 2100 to 2300 K) at 23 to 26 K/ps, with its pressure corrected to DFT's, to 45% of their starting temperature, and then to 300 K in a few ps. VASP, in r²SCAN at one k-point, without spin, then relaxed each glass's atoms and volume at 0 K. So fast a quench leaves more disorder than a real glass has, and the composition may really crystallise or unmix.", "caution": "Some of these results are doubtful; see the notes after them.", "cell": "Number 5 of 6. One cell's values scatter about the glass's.", "atoms_in_the_cell": {"Ca": 46, "Zr": 54}, "structure": {"method": "A learned potential's quench, relaxed in r²SCAN by VASP.", "cubic_cell_side_angstrom": 14.731, "positions_angstrom": {"Ca": [[7.6, 11.64, 12.24], [6.93, 3.2, 7.84], [1.85, 7.05, 11.31], [7.51, 14.41, 9.77], [10.89, 13.62, 7.93], [8.87, 11.77, 4.51], [5.26, 11.53, 6.51], [8.2, 3.7, 0.73], [4.99, 9.18, 14.52], [6.36, 2.75, 4.1], [10.23, 2.81, 5.17], [6.57, 7.91, 7.48], [2.78, 8.59, 7.64], [4.73, 1.97, 0.72], [4.43, 0.4, 7.2], [3.7, 11.04, 2.82], [7.91, 11.55, 1.04], [2.9, 3.33, 8.85], [8.49, 10.74, 8.67], [2.58, 7.89, 4.04], [3.74, 13.17, 10.34], [4.87, 1.69, 11.59], [2.74, 2.24, 4.64], [9.9, 8.82, 5.88], [11.51, 4.36, 1.85], [4.23, 12.94, 14.12], [4.31, 5.35, 6.15], [13.85, 5.11, 13.88], [2.0, 4.14, 1.84], [5.42, 13.99, 3.25], [6.51, 8.99, 3.92], [2.31, 3.77, 12.84], [5.24, 5.75, 10.05], [8.92, 0.45, 2.4], [8.07, 0.07, 6.14], [8.68, 7.67, 1.12], [5.19, 5.85, 2.42], [8.28, 3.45, 11.5], [1.65, 7.62, 0.5], [7.89, 8.02, 11.72], [5.49, 5.52, 13.57], [9.45, 5.77, 8.69], [8.49, 5.8, 4.68], [7.79, 0.24, 13.76], [4.6, 9.65, 10.75], [10.5, 6.02, 13.08]], "Zr": [[10.23, 2.01, 8.79], [12.21, 0.87, 2.47], [11.56, 13.78, 4.56], [1.14, 0.63, 10.67], [10.86, 13.18, 13.57], [14.15, 9.38, 2.55], [11.09, 10.02, 2.24], [1.31, 10.72, 10.31], [12.42, 6.08, 10.23], [12.12, 7.65, 7.78], [11.14, 8.91, 10.55], [13.25, 1.21, 9.27], [11.8, 3.17, 11.22], [1.01, 0.44, 7.44], [1.29, 11.78, 0.88], [14.14, 8.04, 5.55], [14.05, 8.49, 9.78], [10.59, 12.19, 10.84], [1.72, 0.66, 13.83], [0.03, 10.29, 7.54], [10.67, 10.08, 13.49], [14.32, 13.0, 9.28], [11.19, 12.83, 1.68], [14.38, 2.11, 1.03], [14.68, 0.53, 4.27], [13.25, 10.98, 0.0], [12.99, 14.13, 11.78], [0.89, 10.81, 4.84], [10.27, 0.62, 11.46], [11.49, 1.48, 14.22], [0.23, 3.18, 7.03], [1.83, 14.59, 1.91], [13.92, 13.05, 6.26], [12.71, 1.23, 6.37], [0.22, 6.09, 7.94], [12.53, 10.67, 4.94], [14.23, 6.19, 2.98], [13.3, 8.34, 12.77], [14.01, 12.53, 2.94], [14.61, 3.91, 10.21], [12.36, 3.88, 8.17], [12.18, 7.99, 0.63], [12.7, 5.49, 5.65], [1.25, 10.0, 13.16], [11.7, 7.44, 3.49], [13.18, 11.03, 11.62], [0.99, 5.27, 5.12], [14.09, 2.0, 12.74], [13.78, 3.24, 4.04], [12.1, 10.7, 8.45], [13.79, 14.04, 0.16], [0.99, 12.79, 12.6], [2.11, 13.55, 4.77], [2.02, 12.35, 7.51]]}}, "density": {"method": "The volume that VASP's r²SCAN gave after the learned potential's quench.", "known_error": "Against 31 measured amorphous metals it was 3% high on average, and its root-mean-square error in a change was 9%.", "g_per_cm3": 3.52}, "resistivity": {"method": "Calculated by the Kubo–Greenwood formula, in r²SCAN without spin, by our plane-wave PAW DFT code, at 500 eV on a shifted 3×3×3 mesh. The formula's delta function is broadened to a half-width of 0.1 eV at 1/e of its height. The conductivity is averaged over the axes. The structure is VASP's relaxed one, with no thermal motion, so the temperature enters only by the Fermi function. Spin–orbit coupling, localisation beyond the cell, and a real sample's impurities, voids and surfaces are left out.", "known_error": "It narrowly missed our bar on 93 measured amorphous metals with under 40% of Mn, Fe and Co. It was about 10% low on average, and the root-mean-square error of the logarithm was 26% (32% among films), against 53% for one constant. By a split made afterwards, the 71 that are based on transition metals give 21% against 28%, with 83% of clearly different pairs in the right order, where our bar is 85%. All ten that measure over 300 µΩ cm came out at 0.4 to 0.7 of that. Only one of the 93 held nitrogen, and none was a boride or phosphide of an early transition metal.", "at_300_k_microohm_cm": 164.0, "at_other_broadenings_microohm_cm": {"0.05 eV": 165.0, "0.2 eV": 163.0, "0.4 eV": 172.0}, "notes_on_the_results": {"cautions": ["Among the checked alloys that were calculated at 100 to 200 µΩ cm, one constant did as well as this method (22%), so a small difference from another such alloy may not be real."]}}, "density_of_states": {"method": "Our sums over the same levels, in r²SCAN without spin, by our plane-wave PAW DFT code, each broadened by exp(−x²/s²) with s = 0.15 eV, and counting both spins.", "known_error": "It wasn't checked against measurements. A measured Sommerfeld coefficient is larger than the bare one, by the electrons' coupling to vibrations and spins.", "at_the_fermi_level_per_ev_and_atom": 1.2}, "notes_on_the_results": {"caution": ["Some or all of this alloy's cells have partly unmixed, into domains about as wide as a cell. So the values can depend on the cell's size, and needn't be a uniform glass's."]}, "run_times": ["r²SCAN ground state and Kubo–Greenwood sums in our DFT code (100 atoms): 650 s on 16 vCPUs (AMD EPYC)."]}